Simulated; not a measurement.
{"formula": "LiN3", "space_group": "C2/m", "property": "point defect", "of": {"defect": "S on N's site", "site": ["N", "4i", 0.3849, 0, 0.2605]}, "method": {"name": "r²SCAN supercell at one k-point, searched from several starting structures in PBEsol, corrected for its size, and set against HSE06's band edges", "program": "VASP 6.6.1, with our DFT code for the band edges and the permittivity, and pydefect 0.10.1 for the correction"}, "notes": ["The remaining notes are on the crystal's structure and ground state.", "r²SCAN makes azides too stable beside N₂. So an azide can seem stable though the real one would release energy by giving off N₂.", "The gap in r²SCAN is typically 20 to 30% too narrow, by our tests."], "caution": "Some of these results are doubtful; see the notes after them.", "structure": {"cell": {"a": 5.541, "b": 3.296, "c": 4.849, "beta": 105.03}, "sites": [["Li", "2a", 0, 0, 0], ["N", "2d", 0, 0.5, 0.5], ["N", "4i", 0.3849, 0, 0.2605]], "relaxed_in": "r²SCAN", "starting_structure": "a calculated one from the Materials Project"}, "values": {"host_band_gap_eV": 5.02, "stable_charges": [1, 0, -1], "further_charges_may_be_stable": true, "transition_levels": [{"charges": "+1/0", "above_valence_band_eV": 2.09, "below_conduction_band_eV": 2.93}, {"charges": "0/-1", "above_valence_band_eV": 2.7, "below_conduction_band_eV": 2.32}], "formation_energy_with_fermi_level_at_valence_band_top_eV": {"+1": 2.25, "0": 4.34, "-1": 7.04}, "formation_energy_with_fermi_level_in_mid_gap_eV": 4.34, "growth_for_these_energies": {"chemical_potentials_from_elements_at_0_K_eV": {"S": -2.85, "N": 0.0}, "in_equilibrium_with": ["the phases into which the crystal would decompose, in its place", "solid LiN₂ from our own calculations", "solid Li₂S from the Materials Project"]}, "unpaired_electrons": {"+1": 0, "0": 1, "-1": 0}, "capture_of_a_carrier": {"charge_before": -1, "captures": "hole", "zero_phonon_line_eV": 2.7, "relaxation_energy_eV": 1.17, "mean_phonon_energy_meV": 69, "huang_rhys_factor": 16.8, "classical_barrier_to_nonradiative_capture_eV": 0.5, "emission_peak_if_radiative_eV": 1.53, "emission_width_at_300_K_eV": 0.72}}, "ground_state": {"method": "r²SCAN", "program": "our DFT code", "energy_above_hull_meV_per_atom": 52, "magnetic_order": "none"}, "notes_on_the_results": {"notes": ["Charges from +1 to −3 were calculated, in a supercell of 72 atoms whose images lie 9.7 Å apart. There, at one mean-value k-point, away from Γ, VASP relaxed 18 defect structures with PBEsol, and then, with r²SCAN, the best at each charge that the defect held. A relaxation stops, often at its first step in the second functional, once it is predicted to gain under 4 meV more in the first or 8 meV in the second, and that gain is counted. One that runs out of steps may have up to 50 meV left. The size correction (after Kumagai and Oba) uses a static permittivity of 6.6 to 13.4 by axis. Of two sites it is on the one that is lowest at a charge of +1, by 1.45 eV in PBEsol. Its other charges were started only there, and on another site its levels may differ.", "Aligned by the mean electrostatic potential, HSE06's valence-band top lies 0.47 eV below r²SCAN's, and its conduction-band bottom 0.37 eV above r²SCAN's, whose gap is 4.17 eV with the supercell's settings. Unless it is said below, a deep level stays put while those edges move, so its depth changes by that edge's shift.", "At a charge of +1, it has 1 N at 1.54 Å, where N had 1 N at 1.17 Å. At a charge of 0, with one unpaired electron and 74% of the atoms' spin on two N, it has 1 N at 1.69 Å, where N had 1 N at 1.17 Å. At a charge of −1, it has 1 N at 2.20 Å and 3 Li at 2.23 to 2.30 Å, where N had 1 N at 1.17 Å and 3 Li at 2.18 to 2.27 Å, and one N atom has moved 1.0 Å away from the defect's site. At a charge of −2, with one unpaired electron and 82% of the atoms' spin on two N, it has 4 Li at 2.18 to 2.36 Å and 1 N at 2.58 Å, where N had 1 N at 1.17 Å and 3 Li at 2.18 to 2.27 Å, and lies 0.8 Å off the site, and 2 Li atoms have moved 0.8 to 1.0 Å towards the defect's site.", "At a charge of −3 it or the atoms near it can rearrange, but the best such structure that was found misses being stable by 0.22 eV where it comes nearest: it has 4 Li at 2.20 to 2.37 Å and 1 N at 2.62 Å, where N had 1 N at 1.17 Å and 3 Li at 2.18 to 2.27 Å, and lies 0.8 Å off the site, and 2 Li atoms have moved 0.9 to 1.0 Å off their sites.", "By these energies the crystal can't form from N₂ at 1000 K and 1 bar (−1.03 eV for N), so, of the growths that its competing phases allow, the one that needs the least of that gas is taken, whether or not it is the best. These energies put the crystal 48 meV per atom above its competing phases of other formulas, so it is taken as level with them, which narrows the chemical potentials' range or fixes them.", "At a charge of −1 the defect can capture a hole from the valence-band top, which frees 2.70 eV. The atoms then move, by 3.6 amu^½ Å in mass-weighted distance, and give 1.17 eV to phonons, so the emission peaks at 1.53 eV. Of that relaxation, 0.54 eV is the correction for the cell's size, mostly for the ions' polarisation beyond it. The motion and its forces are only those within the cell. By the forces that set off that motion, the phonons' mean energy is 69 meV, and so the Huang–Rhys factor is 17. That makes the band 0.67 eV wide at half its height in the cold, and 0.72 eV at 300 K. The two states' parabolas cross 0.50 eV up, which is the classical barrier to capture without light. Any error in HSE06's gap passes into these energies. Stiff modes rule the phonons' mean energy, so the Huang–Rhys factor is a lower bound. The hole is taken from its band's edge, though by this method it first traps itself in this crystal, by 0.56 eV, which would lower the zero-phonon line by as much. In our tests in GaN, this method's emission peaks were 0.15 to 0.9 eV too low.", "At a charge of −2 the last electron lies on the host, is repelled by the defect, and is bound by less than the conduction-band bottom moves from r²SCAN to HSE06, so that charge isn't counted. Whether a charge more negative than −1 is stable isn't known, since that turns on an energy that this method can't give.", "These numbers aren't settled, and are only for information. With the Fermi level at the valence-band top, the formation energy came out at 11.71 eV at a charge of −2 and 16.95 eV at −3. Counted from the valence-band top, the runs put the level (−1/−2) at 4.67 eV.", "Only the nearest neighbours are listed, so longer bonds may be left out. HSE06 often makes so wide a gap too narrow, by a few tenths of an eV or, in the widest, by over 2 eV, so levels may lie further from one edge or both than is given, and one just inside the true gap may be missed. The edges' error also passes into the formation energies of charged states, and of those with a shallow or localised carrier."], "on_the_method": {"known_error": "Twenty donors' levels were 0.15 eV from measured ones on average, but the seven deeper than 0.1 eV were 0.4 off and the worst 1.4; formation energies were 0.5 eV off for Schottky and Frenkel pairs, nearly all in halides, and a like calculation of neutral oxygen vacancies was 0.8 eV off."}}, "run_times": {"this_property": ["Our DFT code, r²SCAN single point (4 atoms, 196 k-points): 6 s on 4 vCPUs (Intel Xeon).", "Our DFT code, HSE06 single point with band energies (4 atoms, 147 k-points, bands at 6 k-points): 8 s on 16 vCPUs (Intel Xeon).", "Our DFT code, r²SCAN single point with band energies (4 atoms, 405 k-points, bands at 4 k-points): 9 s on 4 vCPUs (Intel Xeon).", "Our DFT code, r²SCAN DFPT Γ-point phonons, permittivity and Born charges with their ground state (4 atoms, 196 k-points, further k-points of its own for the field's response): 13 s on 4 vCPUs (AMD EPYC).", "pydefect, finite-size charge corrections, 22 runs: 1 to 3 s each on 4 vCPUs, summing to 44 s.", "Its runs, timed or not, include those on the perfect crystal, and any on an element, but not those behind its hull of competing phases."]}}